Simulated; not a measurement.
{"film": "amorphous Ga₂O₃", "defect": "an oxygen vacancy", "method": "Plane-wave PAW DFT in VASP 6.6.1, with the potentials In_d, Ga_d_GW, Zn, O and H, at 450 eV, in a periodic amorphous cell of about 72 metal atoms, made self-consistent at the one k-point (¼, ¼, ¼). Each run begins with a rough one in PBEsol, which in a charged cell gives a BRMIX warning, as it starts from neutral atoms. Every run is a single point at a structure that r²SCAN relaxed in our DFT code, in a cell that a learned potential had quenched. A defect's structure is a minimum from a search about one site. It needn't be the lowest there, nor its charge the stable one. The cell has one defect for about 100 O, and a uniform background cancels any charge. Its O are matched to the perfect film's by the least movement, which also names any vacant site, and a distance from the defect is from the nearest of that site and its H. r²SCAN and LAK are meta-GGAs, and HSE06 is a screened hybrid. A quadrupole coupling, as NMR sees it, is C_Q = eQV_zz/h, where V_zz is the largest principal value in size of the electric field gradient at the nucleus, with the atoms at rest and no spin. η is that tensor's asymmetry, from 0 to 1, and near 1 the sign of C_Q means little. Q is 2.85783 for ²H, −25.58 for ¹⁷O, 772 for ¹¹⁵In, 107 for ⁷¹Ga and 122 for ⁶⁷Zn, in mb (Pyykkö, Mol. Phys. 116, 1328, 2018), the last good to 8%. The cores are frozen, so their polarisation is left out. The atoms described are any H, any hydroxyl's O, the nearest metal to any H on metal and, where electrons are trapped, the nearby metal or pair of metals whose spheres gain most s electrons in r²SCAN. Beside an H, those must also match the metals that hold the electrons in our DFT code. If that leaves no O or no metal, the most changed one is added, which is that within 4 Å whose 1s level the defect moves most, up or down. In, Ga and Zn count as bonded to O within 2.65, 2.35 and 2.5 Å, and to H within 2.45, 2.2 and 2.25, and H to O within 1.3.", "film's_making": "The film is modelled by 8 cubic, periodic and stoichiometric cells of 180 atoms, with no surface and no hydrogen of their own. A learned potential cooled each from a melt, at 10 K/ps from 1,900 to 700 K, at no pressure. r²SCAN relaxed the cells to zero pressure, though a cube keeps a shear stress of about 1 GPa, and aged them: it put a vacancy (neutral, and +2) or a proton at each O, or a hydride beside each metal atom, relaxed, undid that and relaxed again, and kept any form that was over 0.04 eV lower with no O–O or metal–metal bond. A wider search can still find lower ones. A sputtered or ALD film isn't made so, and its structure may differ.", "known_errors": "Against PySCF's r²SCAN with all electrons in 11 small molecules, the gradients at In, Ga and Zn were on average 10 to 12% too small with the usual potentials, and 2 to 4% with semicore ones, which free the next s and p shells. With either they were about 4% too small at O, and 3% too large at H. In four cells of amorphous InGaZnO₄, semicore potentials raised In's by 10%, Ga's by 9% and Zn's by 4%. No value here is corrected for that. In five defects' cells with the usual potentials, a cutoff of 600 eV or four k-points moved an element's in r²SCAN by under 1% on average. No larger cell was tried, and no second code has repeated a film.", "lab_check": "Against seven measured couplings of Zn, Ga and O in crystalline oxides and hydroxides, r²SCAN's median miss was 20%, which misses our bar of 15%, LAK's 20% and HSE06's 18%. r²SCAN's were 20 to 26% too small at three Ga, 43% at the one Zn, and up to 17% too large at three O. With semicore potentials, which we tried afterwards, its median miss was 18%. We found none at In or H, or in a film.", "series": "Quadrupole couplings: oxygen vacancies in amorphous Ga₂O₃", "cell": {"name": "cell 2, site 154", "atoms_with_no_defect": "Ga72 O108", "side_Å": 12.88, "film's_density_g/cm³": 5.26}, "charge": "0", "metals_about_the_vacant_site_in_the_perfect_film": "Ga3", "atoms_within_4_Å_of_the_defect_or_described_below,_by_their_numbers_in_this_cell,_xyz_in_Å": "the vacant site: 0.00 0.00 0.00; Ga 46: -0.01 0.40 1.20; Ga 16: -0.31 1.24 -1.15; O 92: -0.84 -1.34 1.45; O 120: -1.73 -0.35 -1.54; Ga 61: -2.09 -1.21 0.08; O 98: 1.71 1.04 1.75; O 154: 0.85 2.77 -0.67; O 100: -1.07 1.16 2.54; O 125: 0.64 0.95 -2.86; O 119: -1.96 2.24 -1.51; Ga 37: 1.90 2.62 0.82; O 87: -1.57 -2.81 -0.91; O 155: -3.30 0.42 0.82; O 111: 2.20 -1.59 2.41; Ga 59: -2.70 1.81 1.85; Ga 56: 3.00 -0.01 2.46; Ga 4: -3.06 0.74 -2.31; O 164: 0.48 3.32 2.00; Ga 26: -2.13 -2.10 -2.57; Ga 53: -1.33 -2.16 3.03; Ga 70: 0.58 -0.59 -3.87", "nuclei": [{"nucleus": "¹⁷O of atom 111", "is": "the most changed O within 4 Å", "neighbours_(and_how_many_O_each_metal_has)": "Ga at 1.78 Å (4 O), Ga at 1.78 Å (4 O)", "from_the_defect_Å": 3.63, "in_the_perfect_film": "Ga at 1.85 Å (4 O), Ga at 1.85 Å (4 O), Ga at 2.02 Å (5 O)", "moved_from_there_Å": 0.55, "in_the_perfect_film_in_r²SCAN": {"C_Q_MHz": 5.38, "η": 0.25}, "C_Q_MHz": {"r²SCAN": -4.64, "LAK": -4.24, "HSE06": -4.89}, "η": {"r²SCAN": 0.83, "LAK": 0.84, "HSE06": 0.83}}, {"nucleus": "⁷¹Ga of atom 46", "is": "a metal with a share of the trapped electrons", "neighbours": "O at 1.87, 1.91 and 1.95 Å; nearest metal Ga at 2.52 Å", "from_the_defect_Å": 1.26, "in_the_perfect_film": "O at 1.85, 1.89, 1.92, 1.92 and 2.02 Å; nearest metal Ga at 2.83 Å", "moved_from_there_Å": 0.84, "s_electrons_gained_in_r²SCAN": 0.16, "in_the_perfect_film_in_r²SCAN": {"C_Q_MHz": -10.1, "η": 0.2}, "C_Q_MHz": {"r²SCAN": 25.0, "LAK": 25.4, "HSE06": 25.5}, "η": {"r²SCAN": 0.93, "LAK": 0.99, "HSE06": 0.96}}, {"nucleus": "⁷¹Ga of atom 16", "is": "a metal with a share of the trapped electrons", "neighbours": "O at 1.96, 1.97, 1.98 and 2.17 Å; nearest metal Ga at 2.52 Å", "from_the_defect_Å": 1.72, "in_the_perfect_film": "O at 1.85, 1.92, 1.92, 1.93 and 2.15 Å; nearest metal Ga at 2.97 Å", "moved_from_there_Å": 0.22, "s_electrons_gained_in_r²SCAN": 0.09, "in_the_perfect_film_in_r²SCAN": {"C_Q_MHz": -10.9, "η": 0.67}, "C_Q_MHz": {"r²SCAN": -16.2, "LAK": -17.6, "HSE06": -17.0}, "η": {"r²SCAN": 0.34, "LAK": 0.31, "HSE06": 0.33}}], "other_atoms_within_4_Å": {"columns": "the atom (and its neighbours), its distance from the defect in Å, C_Q in MHz in the perfect film in r²SCAN, the same here in r²SCAN, LAK and HSE06, and η here in r²SCAN", "rows": ["O 92 (Ga3) 2.15 4.93 6.17 5.82 6.30 0.37", "O 120 (Ga4) 2.34 -1.82 -1.97 -1.88 -2.08 0.47", "Ga 61 (5 O) 2.41 20.8 11.0 11.4 11.6 0.62", "O 98 (Ga3) 2.66 4.31 5.21 4.88 5.40 0.18", "O 154 (Ga3) 2.98 6.43 6.06 5.73 6.21 0.05", "O 100 (Ga3) 2.99 5.24 4.42 4.21 4.52 0.70", "O 125 (Ga3) 3.08 6.27 6.36 5.99 6.54 0.38", "O 119 (Ga4) 3.33 -2.69 2.31 2.21 2.40 0.81", "Ga 37 (5 O) 3.34 14.8 12.1 12.4 12.6 0.02", "O 87 (Ga3) 3.34 5.43 5.63 5.21 5.84 0.80", "O 155 (Ga3, was Ga2) 3.43 4.61 4.91 4.57 5.11 0.45", "Ga 59 (4 O) 3.74 22.3 -21.0 -21.1 -21.8 0.93", "Ga 56 (4 O) 3.88 19.5 21.1 21.1 22.0 0.67", "Ga 4 (5 O) 3.90 -26.9 -19.9 -20.2 -20.6 0.58", "O 164 (Ga3) 3.91 6.96 7.14 6.82 7.25 0.17", "Ga 26 (5 O) 3.94 6.7 -7.7 -7.8 -8.2 0.59", "Ga 53 (4 O) 3.95 11.2 9.2 9.3 9.6 0.53", "Ga 70 (4 O) 3.96 22.0 22.6 22.8 23.5 0.75"]}, "run_times": ["r²SCAN ground state, with core levels and field gradients, in VASP, 2 runs (179 to 180 atoms): 473 to 594 s each on 16 vCPUs (AMD EPYC).", "LAK ground state, with core levels and field gradients, in VASP (179 atoms): 915 s on 16 vCPUs (AMD EPYC).", "HSE06 ground state, with core levels and field gradients, in VASP (179 atoms): 3,265 s on 16 vCPUs (Intel Xeon)."]}